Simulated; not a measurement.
{"material": "amorphous SiO₂/largely crystalline HfO₂ with an oxide layer of 75% Ba and 25% Y", "family": "dipole layers between amorphous silica and largely crystalline hafnia", "design": {"dopant": "Ba", "codopant": "Y", "share": 25}, "added_cations_1e14_per_cm2": {"Ba": 5.44, "Y": 1.81}, "method": "Learned potentials made this structure. NEP89 quenched the two films, and PET-MAD relaxed them, and then, with every mass set to 25 u, melted the middle of the stack at 5000 K, held it at 3200 K for 4.5 ps, cooled it to 1400 K in 9 ps and then to 100 K, and relaxed it. r²SCAN at 500 eV (PAW, Γ point, dipole correction) then relaxed it for up to 12 steps, towards 0.12 eV/Å. Atoms tagged 0 stayed where the potentials put them, and those tagged 2 moved as one body. The undoped stacks' and crystalline oxides' values were calculated beforehand in the DFT code, with the same PAW files. A threshold shift is the vacuum step of a blank, which is the same stack with a layer of HfO₂, less this stack's.", "check_against_measurements": "This method missed its check: for six elements, differences between mean shifts were 0.32 V off, where 0.25 was allowed and predicting no change gives 0.44. That supports a large change's direction, and not its size. The other quantities are unchecked. No measured shift was compared for Ba. Measured with Y alone, in other stacks: −0.14 V for 0.1 nm of its oxide, and −0.22 V for 0.7 nm (Zheng et al., IEEE Transactions on Electron Devices, 2022).", "limits": "There is no silicon channel, gate metal or fixed charge, and the layer was put at the interface by hand. The potentials have no explicit long-range electrostatics. PET-MAD's energies favour large dipoles more than r²SCAN's do, so it probably exaggerates differences between layers. The slab's free faces can set its gap. The melt's height is fixed by an assumed volume for each oxide, which the added thickness mostly repeats.", "note": "This is one small glass. Its step scatters from glass to glass by 0.6 to 1.2 V, depending on the layer, so only the mean of many is a prediction. A state's shares are as the DFT code divides it among the atoms, and another division would give other shares.", "zero_of_the_shifts": "The blank only adds HfO₂ to HfO₂, which should shift nothing, yet its vacuum step lies 0.26 ± 0.05 V from that of the stack with no layer, for an unknown cause. So the zero of these shifts is unsure by about that much, and those from the blank were mostly more negative than the measured ones.", "threshold_shift_of_all_cells_V": {"mean": -1.22, "standard_error": 0.086, "cells": 128, "mean_from_the_stack_with_no_layer": -0.955}, "r2SCAN": {"vacuum_step_hafnia_less_silica_eV": -0.438, "slab_gap_eV": 4.216, "highest_filled_state_shares": {"Si": 0.0, "O": 0.94, "Hf": 0.03, "Ba": 0.02, "Y": 0.0}, "lowest_empty_state_shares": {"Si": 0.06, "O": 0.58, "Hf": 0.24, "Ba": 0.08, "Y": 0.03}, "threshold_shift_V": -1.189, "largest_force_left_eV_per_angstrom": 0.071, "dopants": {"Ba": {"effective_coordination_number": 5.68, "oxygen_bond_angstrom": 2.719, "share_of_its_oxygens_on_Si": 0.5, "share_of_its_oxygens_on_Hf": 0.57}, "Y": {"effective_coordination_number": 5.84, "oxygen_bond_angstrom": 2.236, "share_of_its_oxygens_on_Si": 0.25, "share_of_its_oxygens_on_Hf": 0.92}}, "Si_O_Si_bridges": 43, "oxygens_on_one_Si": 10, "O_O_bonds": 0}, "structure_from_the_learned_potentials": {"cell_angstrom": [10.5, 10.5, 30.0], "elements": "Si Si O O Si O O Si O Si Si Si O O O O Si Si O O O O Si O O O O O Si O Si O O O O O Si O Si O Si O O O O O O O O O Si O Si Si Si Si O Si O O O O O Si Si O O O O O O Si O O O O O O Hf O O O O O Hf O O Hf O Hf O O Hf O O O Hf Hf O Hf Hf O O Hf O O O O Hf Hf O Hf Hf Hf O O O O Hf O O O O O O O Hf O Hf Hf O O Hf O O O O Hf Hf Hf O Hf O O O O O O Ba O Ba Ba Ba Ba Y O Y O Ba O O", "tags": "10011110111001011101001010100101101010011100011111101000111000010011101011221221211222222111112112122221121222212121111222111111212221212121112211111111111111111", "positions_angstrom": [[5.335, 7.922, 14.18], [10.06, 7.42, 6.49], [2.42, 7.739, 7.628], [3.835, 8.133, 9.98], [9.539, 2.182, 13.696], [0.647, 3.34, 9.729], [6.572, 4.604, 10.663], [6.4, 3.985, 7.036], [3.893, 7.91, 15.024], [1.927, 1.818, 14.623], [7.773, 9.357, 11.029], [7.18, 6.887, 6.184], [9.618, 8.591, 7.542], [2.799, 1.335, 13.253], [2.889, 2.609, 8.552], [0.695, 9.375, 9.978], [10.423, 3.914, 11.041], [7.778, 3.981, 9.78], [6.654, 5.325, 6.094], [0.815, 5.078, 11.741], [2.307, 5.9, 5.833], [6.117, 7.909, 5.453], [5.216, 3.833, 11.229], [0.992, 3.598, 7.027], [4.059, 4.353, 10.215], [8.722, 7.001, 5.624], [10.409, 7.548, 11.752], [6.251, 1.048, 8.6], [8.091, 9.01, 7.907], [5.92, 9.406, 14.395], [3.432, 8.661, 8.478], [2.095, 0.896, 10.734], [0.397, 1.398, 14.176], [0.709, 1.144, 8.474], [5.38, 2.227, 10.813], [4.889, 4.062, 7.606], [1.071, 6.555, 12.324], [2.571, 5.163, 8.307], [4.986, 8.916, 6.078], [2.484, 7.2, 11.944], [1.551, 0.127, 9.398], [9.193, 9.895, 11.664], [0.806, 8.001, 5.586], [0.138, 6.085, 7.251], [6.625, 2.439, 6.455], [7.372, 7.996, 11.653], [6.736, 0.153, 11.159], [7.882, 2.38, 10.071], [9.938, 2.911, 12.223], [9.092, 4.67, 10.426], [3.776, 8.118, 11.607], [2.778, 10.134, 8.471], [0.085, 9.144, 11.477], [1.266, 2.675, 8.361], [3.678, 4.028, 8.673], [6.469, 0.862, 6.975], [5.21, 3.948, 12.789], [2.401, 0.218, 12.172], [3.658, 9.695, 12.048], [7.447, 4.266, 8.236], [7.717, 10.283, 6.919], [4.834, 8.659, 7.684], [3.55, 8.438, 5.391], [6.587, 1.39, 10.116], [1.484, 5.181, 7.081], [7.299, 7.582, 7.669], [1.972, 3.388, 14.906], [7.998, 9.427, 9.424], [8.257, 1.243, 13.721], [5.354, 0.035, 6.051], [1.139, 9.754, 12.563], [2.321, 7.546, 6.014], [2.389, 3.099, 18.741], [6.748, 1.319, 16.866], [3.64, 4.423, 24.557], [6.085, 7.917, 24.605], [2.924, 0.891, 20.861], [6.405, 6.165, 22.793], [7.522, 0.917, 23.073], [0.023, 6.458, 19.217], [3.684, 6.162, 22.597], [1.224, 8.367, 16.858], [4.957, 7.693, 20.39], [8.938, 9.665, 22.596], [7.522, 4.416, 23.079], [8.892, 7.917, 24.554], [3.638, 0.918, 24.548], [2.273, 7.914, 23.075], [6.08, 0.912, 24.598], [2.06, 7.344, 15.444], [7.593, 1.028, 20.922], [2.355, 4.456, 20.966], [1.454, 7.905, 18.872], [2.406, 7.936, 20.9], [8.886, 0.919, 24.549], [8.019, 9.959, 18.838], [6.648, 1.107, 18.91], [10.186, 6.165, 24.182], [5.416, 10.025, 19.343], [2.273, 4.416, 23.079], [4.938, 9.663, 24.177], [6.404, 2.667, 22.791], [1.158, 9.666, 22.795], [8.349, 2.73, 16.757], [0.152, 9.186, 19.531], [6.084, 4.412, 24.609], [10.332, 3.93, 17.509], [8.932, 2.67, 22.597], [4.935, 6.164, 24.185], [2.27, 0.917, 23.077], [3.683, 2.673, 22.598], [8.846, 5.999, 20.331], [7.525, 7.915, 23.078], [8.945, 2.728, 20.549], [1.154, 6.164, 22.788], [2.88, 9.369, 18.69], [7.758, 6.21, 18.661], [10.186, 1.186, 20.365], [1.074, 4.638, 19.005], [8.89, 4.423, 24.555], [3.686, 9.663, 22.592], [1.153, 2.666, 22.787], [4.927, 2.096, 18.974], [8.139, 7.918, 20.874], [4.802, 4.501, 20.049], [7.738, 4.426, 21.008], [3.636, 2.822, 20.331], [8.038, 2.656, 18.764], [10.185, 9.664, 24.184], [3.787, 6.072, 20.519], [0.835, 7.913, 24.605], [0.829, 0.917, 24.606], [4.935, 2.665, 24.184], [6.545, 8.024, 17.029], [0.833, 4.413, 24.605], [6.286, 6.72, 14.716], [3.642, 7.916, 24.547], [3.791, 9.531, 20.438], [10.184, 2.666, 24.182], [7.394, 6.224, 16.548], [2.609, 6.113, 18.872], [9.158, 9.951, 20.478], [6.409, 9.664, 22.785], [8.932, 6.167, 22.596], [2.622, 1.007, 15.829], [9.101, 6.332, 15.668], [2.148, 5.699, 16.348], [4.918, 7.549, 12.599], [1.056, 0.883, 18.065], [9.498, 1.199, 16.629], [8.426, 9.701, 15.646], [5.738, 1.339, 13.441], [7.698, 5.854, 12.801], [4.504, 9.954, 16.703], [0.297, 4.741, 15.529], [10.205, 4.27, 20.392], [6.695, 8.163, 19.149], [0.939, 6.526, 13.944], [4.21, 3.878, 16.909], [6.882, 4.298, 16.473], [9.213, 3.412, 14.757]]}, "structure_after_r2SCAN": {"cell_angstrom": [10.5, 10.5, 30.0], "elements": "Si Si O O Si O O Si O Si Si Si O O O O Si Si O O O O Si O O O O O Si O Si O O O O O Si O Si O Si O O O O O O O O O Si O Si Si Si Si O Si O O O O O Si Si O O O O O O Si O O O O O O Hf O O O O O Hf O O Hf O Hf O O Hf O O O Hf Hf O Hf Hf O O Hf O O O O Hf Hf O Hf Hf Hf O O O O Hf O O O O O O O Hf O Hf Hf O O Hf O O O O Hf Hf Hf O Hf O O O O O O Ba O Ba Ba Ba Ba Y O Y O Ba O O", "tags": "10011110111001011101001010100101101010011100011111101000111000010011101011221221211222222111112112122221121222212121111222111111212221212121112211111111111111111", "positions_angstrom": [[5.162, 8.065, 14.156], [10.06, 7.42, 6.49], [2.42, 7.739, 7.628], [3.865, 8.167, 9.964], [9.494, 2.26, 13.617], [0.661, 3.403, 9.705], [6.531, 4.621, 10.642], [6.4, 3.985, 7.036], [3.725, 8.003, 15.011], [1.903, 2.208, 14.462], [7.712, 9.397, 11.025], [7.18, 6.887, 6.184], [9.618, 8.591, 7.542], [2.733, 1.451, 13.2], [2.889, 2.609, 8.552], [0.704, 9.396, 9.981], [10.404, 3.953, 11.013], [7.75, 3.994, 9.788], [6.654, 5.325, 6.094], [0.703, 5.145, 11.782], [2.307, 5.9, 5.833], [6.117, 7.909, 5.453], [5.176, 3.866, 11.22], [0.992, 3.598, 7.027], [4.023, 4.382, 10.209], [8.722, 7.001, 5.624], [10.332, 7.631, 11.723], [6.251, 1.048, 8.6], [8.091, 9.01, 7.907], [5.7, 9.564, 14.301], [3.432, 8.661, 8.478], [2.077, 0.951, 10.707], [0.372, 1.629, 14.261], [0.709, 1.144, 8.474], [5.337, 2.265, 10.802], [4.889, 4.062, 7.606], [1.003, 6.649, 12.27], [2.571, 5.163, 8.307], [4.986, 8.916, 6.078], [2.399, 7.231, 11.782], [1.559, 0.14, 9.396], [9.138, 9.973, 11.585], [0.806, 8.001, 5.586], [0.138, 6.085, 7.251], [6.625, 2.439, 6.455], [7.296, 8.064, 11.692], [6.669, 0.18, 11.152], [7.841, 2.397, 10.09], [9.97, 2.862, 12.123], [9.063, 4.687, 10.408], [3.698, 8.168, 11.576], [2.778, 10.134, 8.471], [0.028, 9.221, 11.458], [1.266, 2.675, 8.361], [3.678, 4.028, 8.673], [6.469, 0.862, 6.975], [5.177, 4.017, 12.777], [2.328, 0.295, 12.163], [3.542, 9.73, 12.044], [7.447, 4.266, 8.236], [7.717, 10.283, 6.919], [4.834, 8.659, 7.684], [3.55, 8.438, 5.391], [6.541, 1.415, 10.121], [1.484, 5.181, 7.081], [7.299, 7.582, 7.669], [1.812, 3.799, 14.442], [7.944, 9.411, 9.417], [8.283, 1.239, 13.632], [5.354, 0.035, 6.051], [1.035, 9.88, 12.566], [2.321, 7.546, 6.014], [2.234, 3.734, 18.512], [6.463, 1.807, 16.65], [3.43, 5.066, 24.343], [5.876, 8.56, 24.391], [2.709, 1.532, 20.655], [6.195, 6.808, 22.579], [7.312, 1.56, 22.859], [-0.106, 7.052, 18.996], [3.475, 6.805, 22.383], [1.115, 8.797, 16.641], [4.728, 8.322, 20.233], [8.729, 10.308, 22.382], [7.313, 5.059, 22.865], [8.683, 8.56, 24.34], [3.429, 1.561, 24.334], [2.064, 8.557, 22.861], [5.871, 1.556, 24.384], [1.9, 7.5, 15.495], [7.35, 1.618, 20.698], [2.151, 5.119, 20.735], [1.262, 8.54, 18.745], [2.166, 8.594, 20.688], [8.677, 1.562, 24.335], [7.751, 10.482, 18.629], [6.409, 1.639, 18.722], [9.977, 6.808, 23.968], [5.172, 10.557, 19.069], [2.064, 5.059, 22.865], [4.729, 10.306, 23.962], [6.194, 3.31, 22.577], [0.949, 10.309, 22.581], [8.186, 3.126, 16.585], [-0.133, 9.808, 19.21], [5.874, 5.055, 24.394], [10.06, 4.281, 17.186], [8.723, 3.313, 22.383], [4.726, 6.807, 23.97], [2.061, 1.56, 22.863], [3.474, 3.316, 22.384], [8.756, 6.574, 20.156], [7.316, 8.558, 22.864], [8.746, 3.34, 20.318], [0.945, 6.808, 22.574], [2.628, 10.047, 18.503], [7.65, 6.73, 18.516], [9.952, 1.764, 20.181], [0.929, 5.268, 18.516], [8.681, 5.066, 24.34], [3.477, 10.306, 22.378], [0.944, 3.309, 22.573], [4.735, 2.688, 18.848], [7.964, 8.524, 20.664], [4.645, 5.111, 19.959], [7.6, 5.048, 20.802], [3.424, 3.476, 20.156], [7.811, 3.16, 18.558], [9.976, 10.307, 23.97], [3.583, 6.672, 20.306], [0.626, 8.556, 24.39], [0.62, 1.56, 24.392], [4.726, 3.308, 23.969], [6.381, 8.402, 16.87], [0.624, 5.056, 24.391], [6.111, 6.884, 14.698], [3.433, 8.559, 24.333], [3.578, 10.171, 20.237], [9.975, 3.309, 23.967], [7.275, 6.586, 16.461], [2.5, 6.82, 18.606], [8.912, 10.541, 20.256], [6.2, 10.307, 22.571], [8.723, 6.81, 22.382], [2.721, 1.721, 15.767], [8.931, 6.63, 15.44], [1.659, 5.857, 16.465], [4.8, 7.593, 12.596], [0.889, 1.527, 17.94], [9.279, 1.55, 16.555], [8.369, 9.964, 15.709], [5.752, 1.457, 13.479], [7.492, 5.908, 12.843], [4.284, 10.264, 16.533], [0.045, 4.98, 15.19], [10.022, 4.802, 19.928], [6.484, 8.667, 18.991], [0.932, 6.739, 13.893], [4.136, 4.023, 16.599], [6.754, 4.686, 16.309], [8.987, 3.587, 14.485]]}, "run_times": ["melt and quench of 2 cells with the learned potential PET-MAD, 64 runs (161 atoms): 1,936 to 6,638 s each on 4 vCPUs (AMD EPYC, Intel Xeon).", "r²SCAN relaxation, 128 runs (161 atoms): 107 to 960 s each on 16 vCPUs (AMD EPYC, Intel Xeon).", "HSE06 single point, 4 runs (161 atoms): 423 to 945 s each on 16 vCPUs (AMD EPYC, Intel Xeon)."]}